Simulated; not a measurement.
{"material": "CuBe2", "structure_type": "space group Fd-3m", "space_group": "Fd-3m (227)", "method": "Plane-wave PAW DFT, on a perfect, fully ordered crystal. r²SCAN, PBEsol and RPBE each relaxed it at 0 K within its space group, and searched its primitive cell for a lower electronic or magnetic state. Each keeps its own lattice. The main method is r²SCAN, whose lattice and moments any further method takes, with no such search. Spin–orbit coupling is left out unless it's named. Each film or square line is a flawless single crystal at 295 K, with the bulk's bands, and with walls that are assumed to scatter every electron diffusely. Grain boundaries, liners, surface states and confinement are left out, so the narrowest widths only show that model's limit. It's solved in the relaxation-time approximation, in which each state takes the transport time of the nearest patch of the Fermi surface in the bulk's full Boltzmann solution for scattering by phonons. A mean is over 192 evenly spread orientations, as for long grains in series.", "lab_check": "This model passed its lab check on elemental metals' films. With diffuse faces the main method differed from 16 measured rises in resistivity of thin single-crystal films, of 6 elemental metals and nearly all from one laboratory, by 39% on average (12 too low), where our limit for passing is 50%, and gave about half of the one magnet's. It differed from 12 less certain values by a factor of 1.5 on average. An earlier study of this model missed a stricter limit on more films. Lines are unchecked. No compound has a firm check.", "conventional_cell_by_method": {"r²SCAN": {"a_A": 5.9614}, "PBEsol": {"a_A": 5.9393}, "RPBE": {"a_A": 6.0561}}, "primitive_cell_in_r²SCAN": {"vectors_A": [[0.0, 2.9807, 2.9807], [2.9807, 0.0, 2.9807], [2.9807, 2.9807, 0.0]], "fractional_sites": [["Cu", 0.75, 0.75, 0.75], ["Cu", 0.5, 0.5, 0.5], ["Be", 0.125, 0.125, 0.125], ["Be", 0.125, 0.125, 0.625], ["Be", 0.125, 0.625, 0.125], ["Be", 0.625, 0.125, 0.125]]}, "largest_difference_from_a_fuller_solution_on_the_Cartesian_axes_at_5_to_20_nm_percent": {"r²SCAN": 0.9, "PBEsol": 1.1, "RPBE": 1.0}, "widths_nm": [2, 3, 4, 5, 7, 10, 15, 20, 30, 50], "mean_resistivity_uohm_cm": {"r²SCAN": {"bulk": 4.7, "film": [28.5, 21.7, 18.1, 15.8, 13.0, 10.7, 8.87, 7.87, 6.82, 5.94], "line": [66.7, 46.5, 36.3, 30.1, 23.0, 17.6, 13.3, 11.1, 8.94, 7.17]}, "PBEsol": {"bulk": 5.04, "film": [29.1, 22.2, 18.5, 16.2, 13.4, 11.1, 9.2, 8.19, 7.14, 6.27], "line": [66.9, 46.7, 36.5, 30.4, 23.3, 17.9, 13.6, 11.4, 9.24, 7.48]}, "RPBE": {"bulk": 5.46, "film": [30.0, 23.0, 19.2, 16.8, 13.9, 11.6, 9.68, 8.65, 7.58, 6.69], "line": [68.0, 47.6, 37.3, 31.1, 23.9, 18.4, 14.1, 11.9, 9.69, 7.91]}}, "least_and_most_of_the_orientations_tried_in_r²SCAN_uohm_cm": {"film": {"5 nm": [13.6, 17.2], "10 nm": [9.71, 11.4], "20 nm": [7.41, 8.23]}, "line": {"5 nm": [27.4, 33.2], "10 nm": [16.5, 19.1], "20 nm": [10.7, 11.9]}}, "by_top_face_in_r²SCAN_uohm_cm": {"(001), with the current along [110]": {"film": {"5 nm": 17.2, "10 nm": 11.4, "20 nm": 8.19}, "line": {"5 nm": 27.6, "10 nm": 16.5, "20 nm": 10.7}}, "(001), with the current at right angles to [110]": {"film": {"5 nm": 17.2, "10 nm": 11.4, "20 nm": 8.19}, "line": {"5 nm": 27.6, "10 nm": 16.5, "20 nm": 10.7}}, "(110), with the current along [1-10]": {"film": {"5 nm": 13.6, "10 nm": 9.78, "20 nm": 7.44}, "line": {"5 nm": 27.6, "10 nm": 16.5, "20 nm": 10.7}}, "(110), with the current at right angles to [1-10]": {"film": {"5 nm": 16.7, "10 nm": 11.4, "20 nm": 8.23}, "line": {"5 nm": 33.1, "10 nm": 19.1, "20 nm": 11.9}}, "(111), with the current along [10-1]": {"film": {"5 nm": 13.8, "10 nm": 9.78, "20 nm": 7.43}, "line": {"5 nm": 27.7, "10 nm": 16.5, "20 nm": 10.7}}, "(111), with the current at right angles to [10-1]": {"film": {"5 nm": 13.8, "10 nm": 9.78, "20 nm": 7.43}, "line": {"5 nm": 29.2, "10 nm": 17.2, "20 nm": 11.0}}}, "mean_resistivity_of_a_10_nm_line": {"range_across_methods_as_percent_of_their_mean": 4.7, "over_copper's_in_the_same_functional": {"r²SCAN": 2.17, "PBEsol": 2.23, "RPBE": 2.12}}, "mean_resistivity_of_a_5_nm_line": {"range_across_methods_as_percent_of_their_mean": 3.2, "over_copper's_in_the_same_functional": {"r²SCAN": 2.08, "PBEsol": 2.12, "RPBE": 2.02}}, "run_times": ["r²SCAN relaxation of the crystal, with a search for lower electronic states, in the DFT code (6 atoms): 22 s on 32 vCPUs (Intel Xeon).", "PBEsol relaxation of the crystal, with a search for lower electronic states, in the DFT code (6 atoms): 27 s on 32 vCPUs (Intel Xeon).", "RPBE relaxation of the crystal, with a search for lower electronic states, in the DFT code (6 atoms): 30 s on 32 vCPUs (Intel Xeon).", "r²SCAN phonons and phonon-limited resistivity, in the DFT code (6 atoms): 378 s on 32 vCPUs (AMD EPYC).", "PBEsol phonons and phonon-limited resistivity, in the DFT code (6 atoms): 388 s on 32 vCPUs (Intel Xeon).", "RPBE phonons and phonon-limited resistivity, in the DFT code (6 atoms): 216 s on 32 vCPUs (Intel Xeon)."]}